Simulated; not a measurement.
{"formula": "Sc6Se2S3", "space_group": "C2/m", "property": "band gap", "method": {"name": "HSE06, without phonons or spin–orbit coupling", "program": "dft", "known_error": "In our tests HSE06 closed several narrow gaps, of up to 0.3 eV, and an optical one of 0.75 eV. A zero can also be false where the real crystal has a lower symmetry."}, "notes": ["The calculation keeps the crystal's symmetry, so it could miss a gap that needs orbitals or charges to order, or atoms to pair."], "values": {"band_gap_eV": 0.0}, "structure": {"cell": {"a": 6.404, "b": 11.106, "c": 6.496, "beta": 109.42}, "sites": [["Sc", "4i", 0.2583, 0, 0.2765], ["Sc", "8j", 0.2447, 0.166, 0.732], ["Se", "4g", 0, 0.1652, 0], ["S", "2c", 0, 0, 0.5], ["S", "4h", 0, 0.3305, 0.5]], "relaxed_in": "r²SCAN", "starting_structure": "a calculated one from the Alexandria database"}, "ground_state": {"method": "r²SCAN", "program": "dft", "energy_above_hull_meV_per_atom": 53, "band_gap_eV": 0.0, "magnetic_order": "none"}, "run_times": {"this_property": ["HSE06 single point with band energies (11 atoms, 80 k-points, bands at 13 k-points): 3.1 min on 16 vCPUs (AMD EPYC)."]}}